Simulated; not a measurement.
{"formula": "FeP4", "space_group": "C222_1", "property": "relaxed structure and formation energy", "method": {"name": "r²SCAN", "program": "dft", "known_error": "On compounds other than oxides and halides in our tests, it missed measured formation enthalpies by 0.06 eV per atom and volumes by 1.6% on average. Its competing phases and elements may have used any of our builds. Put on one zero, their energies agreed within 0.13 meV per atom in nine of ten, but about one magnetic run in fifty ended in another state."}, "notes": ["A learned potential took the relaxation's first steps, and DFT finished it. No distortion of lower symmetry was looked for, except any that an order of spins or orbitals brings, so the crystal may be unstable against one.", "The hull is built from a list of measured and predicted phases of these elements, in the same method. Most of those were relaxed by a learned potential and then loosely by DFT, which in a few left the potential's cell as it was.", "In our tests the cohesive energies of 22 transition metals missed by 0.4 eV per atom on average, and a compound carries its elements' errors in proportion.", "A label such as P1 counts that element's sites, in the structure's order.", "A real form can lie above another if it is made at high pressure or temperature. DFT can also misrank two forms, as r²SCAN puts rutile above anatase, and hcp Co above bcc.", "r²SCAN puts the magnetic metals Cr, Fe and Co too low in energy beside many of their compounds, so one that has been made can seem unstable, most of all where that element is among its competing phases. In our tests, the formation energies of CoSb, Co₂P, Zr₂Co, HfCo₂, FeGe, FeSi and Cr₃Si lay about 0.1 to 0.2 eV per atom above measured ones, but those of Pt's alloys with Cr or Fe (CrPt₃, FePt, FePt₃ and Fe₃Pt) lay about as far below.", "The gap in r²SCAN is typically 20 to 30% too narrow, by our tests."], "values": {"formation_energy_eV_per_atom": -0.326, "energy_above_hull_meV_per_atom": 27, "cohesive_energy_eV_per_atom": 3.97, "band_gap_eV": 1.1, "gap_is_direct": false, "least_direct_gap_eV": 1.35, "density_g_per_cm3": 4.24, "volume_Å3_per_atom": 14.08, "magnetic_order": "none", "dimensions_of_bonding": 3, "is_polar": false, "nearest_neighbours_Å": {"Fe–P": 2.16, "P–P": 2.19}, "neighbours": {"Fe": "6 P (2 at 2.16, 2 at 2.26 and 2 at 2.31 Å) [FeP₆ octahedron, angles 84 to 99°]", "P1": "2 P at 2.21 and 2.32 Å and 2 Fe at 2.26 and 2.31 Å", "P2": "1 Fe at 2.16 Å and 3 P (1 at 2.19, 1 at 2.22 and 1 at 2.32 Å)"}, "lowest_mixture_of_other_formulas": [{"formula": "FeP3", "space_group": "P-1", "share_of_atoms": 0.8, "formation_energy_eV_per_atom": -0.356, "structure_is_by_analogy": true}, {"formula": "P", "share_of_atoms": 0.2}], "energy_above_that_mixture_meV_per_atom": -42}, "measured": ["Measured at an unlisted temperature: a = 5.005 Å, b = 10.213 Å and c = 5.530 Å (Sugitani et al., Journal of Solid State Chemistry 26, 195, 1978; COD 1539131). The relaxed volume is 0.4% smaller. In the measured cell, the relaxed fractional coordinates put every atom within 0.01 Å of its measured place.", "Measured on FeP4 (monoclinic, P21/c): band gap 0.32 eV (300 K, thermal gap, twice the resistivity activation energy, resistivity vs temperature).", "Measured: density 4.22 g/cm³ (orthorhombic high-pressure (p), 298 K, X-ray density).", "Measured: volume 14.13 Å³/atom (diffraction)."], "structure": {"cell": {"a": 4.989, "b": 10.205, "c": 5.53}, "sites": [["Fe", "4b", 0, 0.1736, 0.25], ["P", "8c", 0.1802, 0.1823, 0.6339], ["P", "8c", 0.2116, 0.4812, 0.6976]], "relaxed_in": "r²SCAN", "before_relaxation": {"source": "a measured one from the Crystallography Open Database", "space_group": "C222_1", "cell": {"a": 5.005, "b": 10.213, "c": 5.53}, "sites": [["Fe", "4b", 0, 0.1741, 0.25], ["P", "8c", 0.1804, 0.1824, 0.6338], ["P", "8c", 0.2104, 0.482, 0.698]]}}, "notes_on_the_results": {"notes": ["Through its 6 P, Fe shares corners with 4 Fe (Fe–P–Fe 124°).", "The formation energy is relative to ferromagnetic bcc Fe and black P (measured enthalpies usually start from red P or else from white P, which lies higher).", "The crystal lies 27 meV per atom above another structure of this formula, a measured one (COD 1539808) in space group C2/c. That structure has a formation energy of −0.353 eV per atom and 14.5 Å³ per atom, and is listed with 20 atoms in its primitive cell. On its own mesh of k-points, that structure's gap is 1.1 eV in r²SCAN.", "The relaxed crystal is itself among the listed phases, one from the Materials Project, and the Materials Project or the COD lists a sample in its space group.", "No moments survive from a start with parallel spins.", "The band gap is indirect, from a point near k = (0.41, 0, 0) to a point near k = (0, 1, 0.4). The least direct gap lies at a point near k = (0.43, 0, 0). Here k is in the reciprocal axes of the conventional cell."]}, "run_times": {"relaxation_and_ground_state": ["r²SCAN single point, 2 runs (10 atoms): 10 s (300 k-points) and 12 s (72 k-points, spin-polarised) on 4 vCPUs (AMD EPYC).", "r²SCAN relaxation (10 atoms, 72 k-points, 6 steps): 11 s on 4 vCPUs (AMD EPYC).", "r²SCAN single point with band energies, 3 runs (10 atoms, 72 k-points): from 9 s (bands at 22 k-points) to 12 s (bands at 53 k-points) on 4 vCPUs (AMD EPYC), summing to 33 s.", "Together these used 4.4 vCPU-minutes."]}}